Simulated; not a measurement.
{"formula": "Mg2Rh5GaB2", "space_group": "P4/mbm", "property": "phonon spectrum", "method": {"name": "harmonic phonons by finite displacements in r²SCAN", "program": "The DFT code for the forces and phonopy 4.13 for the interpolation, with our own scripts for the force constants and sums", "known_error": "In our tests on crystals that r²SCAN makes metals without moments, the entropy at 298 K was typically 2% from the measured one and at worst 13% too low (13 crystals), the highest optical frequency at Γ, without any longitudinal shift, typically 4% and at worst 14% (14), and the zone's boundary wasn't tested."}, "notes": ["The force constants are from frozen waves at 7 distinct wavevectors, on a superlattice that is at least 11 Å across.", "The electrons are smeared by 0.15 eV, which weakens any anomaly that comes from the Fermi surface.", "The sums over the modes are given whether or not the crystal survives to each temperature, and leave out anharmonicity, thermal expansion and the electrons' part.", "The k-points can move a metal's low modes far: in our tests a denser mesh raised one by half in one metal, and made a large imaginary one real in another.", "An instability that the Fermi surface causes between the calculated wavevectors could be missed, as could a weak one to a uniform strain.", "The Debye temperature is that of a Debye spectrum with the same mean frequency, and can lie far from the usual one, which rests on the sound waves.", "The dispersion's lines are in the reciprocal axes of the conventional cell, and run from Γ up to the wave that doubles the primitive cell. A point with * is interpolated, which is least sure for the lowest branches, and can make a real mode imaginary."], "structure": {"cell": {"a": 9.333, "c": 2.91}, "sites": [["Mg", "4g", 0.1758, 0.6758, 0], ["Rh", "2c", 0, 0.5, 0.5], ["Rh", "8j", 0.0711, 0.2152, 0.5], ["Ga", "2a", 0, 0, 0], ["B", "4g", 0.3736, 0.8736, 0]], "relaxed_in": "r²SCAN", "starting_structure": "a calculated one from the Materials Cloud three-dimensional crystals database, as copied in the data set Massive Atomic Diversity"}, "values": {"has_imaginary_modes": false, "highest_frequency_cm-1": 654, "optical_frequencies_at_gamma_cm-1": [84, 88, 89, 89, 94, 94, 104, 104, 107, 111, 112, 112, 116, 116, 125, 126, 147, 148, 148, 162, 169, 169, 182, 184, 192, 199, 199, 208, 208, 210, 210, 211, 214, 223, 227, 227, 247, 248, 248, 279, 279, 279, 292, 292, 299, 421, 421, 489, 495, 498, 503, 503, 528, 534, 534, 537, 542], "frequencies_at_zone_boundary_cm-1": {"X": [55, 55, 56, 56, 94, 94, 97, 97, 98, 98, 102, 102, 103, 103, 115, 115, 121, 121, 136, 136, 140, 140, 161, 161, 183, 183, 185, 185, 200, 200, 206, 206, 208, 208, 212, 212, 221, 221, 238, 238, 257, 257, 276, 276, 288, 288, 294, 294, 419, 419, 492, 492, 498, 498, 521, 521, 534, 534, 535, 535], "M": [70, 70, 73, 73, 75, 75, 77, 77, 101, 101, 108, 108, 118, 118, 120, 120, 123, 123, 131, 131, 137, 137, 163, 163, 183, 183, 184, 184, 188, 188, 204, 204, 208, 208, 211, 211, 220, 220, 240, 240, 265, 265, 276, 276, 288, 288, 292, 292, 416, 416, 492, 492, 503, 503, 517, 517, 534, 534, 535, 535], "Z": [117, 117, 135, 142, 144, 144, 145, 150, 150, 157, 159, 159, 163, 163, 168, 171, 171, 172, 175, 180, 180, 189, 191, 194, 204, 204, 205, 215, 219, 226, 226, 226, 226, 226, 237, 237, 256, 261, 261, 267, 272, 272, 273, 285, 340, 342, 342, 352, 393, 402, 425, 431, 433, 433, 437, 437, 584, 584, 636, 654], "A": [119, 119, 140, 140, 141, 141, 143, 143, 151, 151, 160, 160, 163, 163, 165, 165, 178, 178, 182, 182, 183, 183, 198, 198, 199, 199, 215, 215, 221, 221, 223, 223, 232, 232, 233, 233, 243, 243, 271, 271, 277, 277, 278, 278, 343, 343, 345, 345, 396, 396, 425, 425, 437, 437, 439, 439, 585, 585, 645, 645], "R": [125, 125, 136, 136, 142, 142, 145, 145, 153, 153, 154, 154, 164, 164, 165, 165, 180, 180, 182, 182, 184, 184, 194, 194, 200, 200, 214, 214, 217, 217, 225, 225, 232, 232, 234, 234, 250, 250, 267, 267, 274, 274, 281, 281, 340, 340, 347, 347, 396, 396, 426, 426, 436, 436, 437, 437, 583, 583, 646, 646]}, "dispersion_cm-1": {"(ζ, 0, 0)": {"ζ = 0": [0, 0, 0, 84, 88, 89, 89, 94, 94, 104, 105, 107, 111, 112, 112, 116, 116, 125, 126, 147, 148, 148, 162, 169, 169, 182, 184, 192, 199, 199, 208, 208, 210, 210, 211, 214, 223, 227, 227, 247, 248, 248, 279, 279, 279, 292, 292, 299, 421, 421, 489, 495, 498, 503, 503, 528, 534, 534, 537, 542], "ζ = 1/4*": [29, 30, 53, 77, 77, 89, 92, 95, 96, 103, 105, 107, 109, 110, 114, 116, 118, 124, 129, 141, 142, 150, 159, 166, 173, 183, 184, 191, 199, 202, 208, 208, 208, 209, 210, 213, 213, 231, 234, 241, 247, 257, 276, 278, 284, 291, 291, 298, 420, 420, 490, 494, 497, 501, 510, 530, 532, 534, 534, 540], "ζ = 1/2": [55, 55, 56, 56, 94, 94, 97, 97, 98, 98, 102, 102, 103, 103, 115, 115, 121, 121, 136, 136, 140, 140, 161, 161, 183, 183, 185, 185, 200, 200, 206, 206, 208, 208, 212, 212, 221, 221, 238, 238, 257, 257, 276, 276, 288, 288, 294, 294, 419, 419, 492, 492, 498, 498, 521, 521, 534, 534, 535, 535]}, "(ζ, ζ, 0)": {"ζ = 0": [0, 0, 0, 84, 88, 89, 89, 94, 94, 104, 105, 107, 111, 112, 112, 116, 116, 125, 126, 147, 148, 148, 162, 169, 169, 182, 184, 192, 199, 199, 208, 208, 210, 210, 211, 214, 223, 227, 227, 247, 248, 248, 279, 279, 279, 292, 292, 299, 421, 421, 489, 495, 498, 503, 503, 528, 534, 534, 537, 542], "ζ = 1/4*": [40, 40, 73, 77, 77, 84, 85, 92, 95, 103, 104, 107, 107, 112, 116, 117, 118, 123, 135, 138, 141, 150, 154, 167, 176, 183, 183, 189, 196, 203, 203, 207, 208, 208, 210, 212, 216, 227, 234, 244, 251, 261, 276, 278, 285, 290, 290, 297, 418, 419, 490, 494, 497, 503, 511, 528, 531, 534, 534, 539], "ζ = 1/2": [70, 70, 73, 73, 75, 75, 77, 77, 101, 101, 108, 108, 118, 118, 120, 120, 123, 123, 131, 131, 137, 137, 163, 163, 183, 183, 184, 184, 188, 188, 204, 204, 208, 208, 211, 211, 220, 220, 240, 240, 265, 265, 276, 276, 288, 288, 292, 292, 416, 416, 492, 492, 503, 503, 517, 517, 534, 534, 535, 535]}, "(0, 0, ζ)": {"ζ = 0": [0, 0, 0, 84, 88, 89, 89, 94, 94, 104, 105, 107, 111, 112, 112, 116, 116, 125, 126, 147, 148, 148, 162, 169, 169, 182, 184, 192, 199, 199, 208, 208, 210, 210, 211, 214, 223, 227, 227, 247, 248, 248, 279, 279, 279, 292, 292, 299, 421, 421, 489, 495, 498, 503, 503, 528, 534, 534, 537, 542], "ζ = 1/4*": [84, 84, 103, 110, 119, 119, 129, 129, 135, 136, 136, 141, 142, 151, 152, 152, 165, 166, 168, 169, 173, 174, 180, 183, 183, 191, 191, 194, 194, 202, 204, 219, 219, 223, 235, 235, 235, 258, 271, 271, 274, 278, 278, 281, 284, 284, 286, 291, 404, 404, 453, 455, 464, 466, 466, 473, 577, 577, 588, 597], "ζ = 1/2": [117, 117, 135, 142, 144, 144, 145, 150, 150, 157, 159, 159, 163, 163, 168, 171, 171, 172, 175, 180, 180, 189, 191, 194, 204, 204, 205, 215, 219, 226, 226, 226, 226, 226, 237, 237, 256, 261, 261, 267, 272, 272, 273, 285, 340, 342, 342, 352, 393, 402, 425, 431, 433, 433, 437, 437, 584, 584, 636, 654]}}, "density_of_states": {"bin_width_cm-1": 40, "percent_of_modes": [0, 2, 10, 17, 17, 16, 11, 5, 2, 0, 6, 3, 4, 3, 3, 1, 0]}, "mean_frequency_cm-1": 251, "mean_frequency_by_element_cm-1": {"Mg": 246, "Rh": 173, "Ga": 190, "B": 480}, "debye_temperature_of_the_mean_frequency_K": 481, "widest_gap_cm-1": 41, "branch_groups": [{"branches": 48, "range_cm-1": [0, 352], "kinetic_energy_percent": {"Rh": 62, "Mg": 25, "Ga": 12}}, {"branches": 12, "range_cm-1": [393, 654], "kinetic_energy_percent": {"B": 95}}], "zero_point_energy_meV_per_atom": 46.6, "vibrational_free_energy_meV_per_atom": {"50 K": 46, "100 K": 44, "200 K": 32, "298 K": 10, "600 K": -98, "1000 K": -298}, "vibrational_entropy_J_per_K_mol_atoms": {"50 K": 1.4, "100 K": 6.6, "200 K": 17.3, "298 K": 25.5, "600 K": 41.6, "1000 K": 54.0}, "isochoric_heat_capacity_J_per_K_mol_atoms": {"50 K": 3.9, "100 K": 11.5, "200 K": 18.9, "298 K": 21.7, "600 K": 24.0, "1000 K": 24.6}, "isochoric_specific_heat_at_298_K_J_per_g_K": 0.331, "mean_on_site_force_constant_N_per_m": {"Mg": 93, "Rh": 208, "Ga": 159, "B": 153}, "rms_displacement_along_one_axis_at_298_K_Å": {"Mg": 0.085, "Rh": 0.062, "Ga": 0.064, "B": 0.074}, "rms_displacement_along_one_axis_at_0_K_Å": {"Mg": 0.055, "Rh": 0.033, "Ga": 0.037, "B": 0.059}, "rms_displacement_by_axis_at_298_K_Å": {"Mg": {"c": 0.074, "perpendicular to c": 0.089}, "Rh": {"c": 0.062, "perpendicular to c": 0.062}, "Ga": {"c": 0.063, "perpendicular to c": 0.065}, "B": {"c": 0.067, "perpendicular to c": 0.078}}}, "ground_state": {"method": "r²SCAN", "program": "dft", "energy_above_hull_meV_per_atom": 0, "magnetic_order": "none"}, "notes_on_the_results": {"notes": ["The zone's boundary is listed only where a wave doubles the cell. The softest mode there has 83% of its kinetic energy on Rh, and moves the atoms mostly along c. Rh moves furthest."]}, "run_times": {"this_property": ["r²SCAN single point, 63 runs: from 19 s (20 atoms, 384 k-points) to 11 min (80 atoms, 96 k-points) on 16 vCPUs, summing to 4.2 h.", "phonopy, phonon spectrum and thermal properties from given force constants (20 atoms): 2 s on 4 vCPUs (Intel Xeon).", "phonopy, phonon density of states from given force constants (20 atoms): 2 s on 4 vCPUs (Intel Xeon).", "phonopy, phonon dispersion from given force constants (20 atoms): 2 s on 4 vCPUs (Intel Xeon).", "Together these used 67 vCPU-hours."]}}